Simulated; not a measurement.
{"step": "(CH3)3CN* → CH3C(CH2)(CH3)N* + H*", "face": "TaSi₂(10-12)", "about": "Part of a network of reactions for the thermal atomic layer deposition of TaSi2 on itself. The slab was cut from the crystal at rev-vdW-DF2's lattice (a = 4.800, c = 6.586 Å), and is 7.6 Å thick, with its lowest 52% of atoms held and Si outermost. In rev-vdW-DF2 it had the lowest surface energy of 24 endings of 6 low-index faces that aren't polar, each in its smallest cell, at chemical potentials midway between those of the film's equilibria with its two neighbouring solids. In rev-vdW-DF2's tests of this slab with Cl, CO and an adatom, a finer k-mesh than the energies' moved an energy of adsorption by up to 0.009 eV (0.6%), a wider cell (where the site was the same) by 0.01 eV (0.7%), and more held layers by 0.06 eV (3.8%), where the percentages are of those energies' mean size.", "method": "Plane-wave PAW DFT in our DFT code. rev-vdW-DF2 made the structures and vibrations, from starts that learned potentials proposed, and r²SCAN+rVV10, optB88-vdW and RPBE are single points on those structures. optB88-vdW is close kin to rev-vdW-DF2, so their agreement shows little, and RPBE has no dispersion, so it binds large fragments too weakly. A star marks what is adsorbed. Each fragment is alone in its cell on a clean face, where a film that grows is crowded and rough. Energies are electronic, with no zero-point energy unless they say so. The slab is Ta27Si60, with its lowest 45 atoms held, in a cell of 1.53 nm² by 25 Å, with a dipole correction. Its k-mesh is 2×2 shifted for structures and 3×3 shifted for energies, which are extrapolated from a Gaussian smearing of 0.2 eV. Each energy had a search for lower electronic states. rev-vdW-DF2's also tested for a magnet, and the other methods have spin only where it found one. Wavenumbers are with the slab held still, so by the reduced mass the stretch of a bond to one of its atoms is too low, by up to about half where that atom is much the lighter. Reactants and products are each at their lowest found, and apart, from runs that aren't among those timed here. Atoms count as bonded within 1.22 times the sum of their covalent radii plus 0.1 Å, and hollows of different stacking aren't told apart.", "search": "The learned potential PET-MAD began 18 scans and 40 guesses with the bonds half made, and refined the lowest, which it also tried at 24 other places. Another learned potential climbed from 32 copies of the lowest tops. DFT tried 2 of the lowest paths, and a lower one may exist. Moves between sites and conformers are taken to be faster than the step. One calculator jumped between all these structures, which is the likely cause of any warning on its trajectory's energy.", "known_errors": ["Against 15 barriers of small molecules on Ru, Rh, Ir and NiAl, derived from measurements (three are those of functionals that match molecular beams, one of them RPBE), the mean absolute error was 0.41 eV (46% of the mean size) in rev-vdW-DF2, 0.50 (55%) in r²SCAN+rVV10, 0.35 (39%) in optB88-vdW and 0.16 (18%) in RPBE. On average rev-vdW-DF2 put the 7 from the gas 0.56 eV (77%) too low, the 5 splittings on the surface 0.29 eV (31%) too low and the 3 recombinations 0.28 eV (22%) too high. In rev-vdW-DF2, 29 differences between them of over 0.2 eV (0.87 on average) were 58% off, and 86% had the right sign. So rev-vdW-DF2 missed our pass mark (0.2 eV and 25%, with differences under 50% off and 85% right in sign). RPBE met it. Trends between faces are barely tested. No measured case had a halogen, a precursor or a large ligand, or was on Mo or a silicide.", "A random 162 steps were searched again on PET-MAD alone, about three times as hard and from another seed. In rev-vdW-DF2 its top was over 0.1 eV lower (about 14% of a typical barrier) in 24, and that much higher in 11. Only 10 of the lower ones were converged saddles that lead to the products, and those were at most 0.5 eV lower.", "As a test of the program alone, VASP made r²SCAN+rVV10 single points on the same structures for 1099 steps of smaller fragments without spin. Its barriers differed from our DFT code's by a mean 0.004 eV (0.6% of their mean size), and by at most 0.03."], "outcome": "The top is a saddle that was converged on DFT's forces, with a negative curvature along its mode. DFT relaxations from its two sides gave the structures before and after it. Those could stop at 0.05 eV/Å, so either may be a shelf and no true minimum.", "top_above_the_reactants_eV": {"rev-vdW-DF2": 1.6, "r²SCAN+rVV10": 1.63, "optB88-vdW": 1.68, "RPBE": 1.85, "range": "0.25 eV, 15% of their mean size (0.08 eV without RPBE)"}, "reaction_energy_eV": {"rev-vdW-DF2": -0.34, "r²SCAN+rVV10": -0.49, "optB88-vdW": -0.32, "RPBE": -0.21, "range": "0.28 eV, 82% of their mean size (0.17 eV without RPBE)", "signs": "agree"}, "rates": {"about": "By transition-state theory, at kT/h over the highest in free energy of the top and the two sides, with no tunnelling, diffusion or count of equivalent paths. Where two fragments meet, a constant is per site, and is to be multiplied by both coverages. The adsorbate's atoms vibrate harmonically on a rigid slab, with imaginary modes and those under 50 cm⁻¹ raised to that, which understates the entropy of what is loosely bound.", "°C": [200, 300, 400], "forward": {"rev-vdW-DF2_zero_point_change_to_the_top_eV": -0.18, "rev-vdW-DF2_prefactor_over_the_top_at_300_°C_per_s": "1.9e+12", "log10_rate_constant_per_s": {"rev-vdW-DF2": [-2.8, -0.2, 1.7], "r²SCAN+rVV10": [-3.2, -0.4, 1.5], "optB88-vdW": [-3.7, -0.9, 1.1], "RPBE": [-5.6, -2.4, -0.2], "range": [2.8, 2.2, 1.9], "range_without_RPBE": [0.9, 0.7, 0.6]}}, "backward": {"rev-vdW-DF2_zero_point_change_to_the_top_eV": -0.08, "rev-vdW-DF2_prefactor_over_the_top_at_300_°C_per_s": "1.4e+13", "log10_rate_constant_per_s": {"rev-vdW-DF2": [-6.8, -3.2, -0.7], "r²SCAN+rVV10": [-8.6, -4.8, -2.0], "optB88-vdW": [-7.3, -3.7, -1.1], "RPBE": [-8.1, -4.3, -1.6], "range": [1.8, 1.6, 1.3], "range_without_RPBE": [1.8, 1.6, 1.3]}}}, "in_rev-vdW-DF2": {"apart": {"(CH3)3CN*": "N to 1 Si and 2 Ta", "CH3C(CH2)(CH3)N*": "C to 1 Si; N to 2 Si and 1 Ta", "H*": "H to 1 Si and 1 Ta"}, "along_the_path": {"before": {"eV_against_the_top_on_the_structures_mesh": -1.6, "parting_C6–H7_Å": 1.1, "bonded": "N to 1 Si and 2 Ta"}, "top": {"eV_against_the_top_on_the_structures_mesh": 0.0, "parting_C6–H7_Å": 1.57, "bonded": "C to 1 Ta; H to 1 Si and 1 Ta; N to 1 Si and 2 Ta"}, "after": {"eV_against_the_top_on_the_structures_mesh": -1.14, "parting_C6–H7_Å": 2.4, "bonded": "C to 1 Si; H to 1 Si and 1 Ta; N to 1 Si and 2 Ta"}}, "at_the_top": {"bonds_to_the_slab_Å": {"C6–Ta(s)": [2.6], "H7–Si(s)": [1.85], "H7–Ta(s)": [1.93], "N14–Si(s)": [1.8], "N14–Ta(s)": [2.18, 2.29]}, "own_bonds_Å": {"C1–C5": 1.53, "C5–C6": 1.54, "C5–C10": 1.53, "C5–N14": 1.5}, "bader_charge_e": -1.67, "bader_charges_e": {"C1": 0.0, "C5": 0.34, "C6": -0.3, "C10": 0.01, "N14": -1.57}, "work_function_eV": {"clean": 4.94, "with_it": 4.38}, "d_band_centre_of_the_bonded_atoms_when_clean_eV": 0.59, "largest_move_of_a_slab_atom_Å": 0.85, "wavenumbers_cm-1": "1031i 108 137 169 210 231 237 267 309 383 410 476 504 614 693 776 800 868 900 922 971 1027 1066 1132 1175 1218 1314 1338 1363 1416 1418 1435 1442 1452 2785 2920 2935 2985 2990 3000 3011 3014", "structure_Å": "C1 0.00 0.00 2.24; H2 0.37 0.26 3.25; H3 -0.31 0.93 1.74; H4 -0.89 -0.64 2.37; C5 1.09 -0.73 1.46; C6 2.30 0.19 1.19; H7 3.41 -0.75 0.60; H8 2.98 0.28 2.05; H9 1.89 1.20 0.97; C10 1.52 -1.96 2.27; H11 0.65 -2.63 2.44; H12 1.91 -1.65 3.25; H13 2.29 -2.55 1.75; N14 0.67 -1.14 0.07; Ta(s) 2.51 -1.04 -1.09; Si(s) 4.93 -1.64 0.03; Ta(s) -0.44 0.05 -1.54; Si(s) -0.63 -2.37 -0.15"}}, "notes_on_the_results": {"doubts": ["The top moves an atom of the slab by 0.85 Å, so it doesn't simply lie on the face as that was cut."]}, "run_times": ["a search for a fragment's poses with the learned potential PET-MAD (101 atoms): 845 s on 16 vCPUs (AMD EPYC).", "a search for a step's saddles with the learned potential PET-MAD (101 atoms): 1,415 s on 16 vCPUs (Intel Xeon).", "rev-vdW-DF2 search for a saddle and its ends in our DFT code, with the learned potential PET-MAD choosing the steps (101 atoms): 1,364 s on 16 vCPUs (AMD EPYC).", "rev-vdW-DF2 relaxation of a slab in our DFT code (87 atoms): 36 s on 16 vCPUs (AMD EPYC).", "rev-vdW-DF2 single point on a slab in our DFT code, with a search for lower electronic states, 3 runs (87 to 101 atoms): 24 to 471 s each on 16 vCPUs (AMD EPYC).", "r²SCAN+rVV10 single point on a slab in our DFT code, with a search for lower electronic states, 2 runs (87 to 101 atoms): 135 to 207 s each on 16 vCPUs (AMD EPYC).", "optB88-vdW single point on a slab in our DFT code, with a search for lower electronic states, 2 runs (87 to 101 atoms): 43 to 88 s each on 16 vCPUs (AMD EPYC).", "RPBE single point on a slab in our DFT code, with a search for lower electronic states, 2 runs (87 to 101 atoms): 48 to 53 s each on 16 vCPUs (AMD EPYC).", "searches for saddles and their ends with a learned potential, and not DFT (101 atoms): 22 s on one shared H100.", "rev-vdW-DF2 force constants of an adsorbate by finite differences in our DFT code, 3 runs (101 atoms): 573 to 842 s each on 16 vCPUs (AMD EPYC, Intel Xeon)."]}